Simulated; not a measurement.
{"material": "amorphous SiO₂/largely crystalline HfO₂ with an oxide layer of U, at 10.9×10¹⁴ cations/cm²", "family": "thinner and thicker dipole layers between amorphous silica and largely crystalline hafnia", "design": {"dopant": "U", "codopant": null, "share": 50, "cations": 12}, "added_cations_1e14_per_cm2": {"U": 10.88}, "method": "Learned potentials made this structure. NEP89 quenched the two films, and PET-MAD relaxed them, and then, with every mass set to 25 u, melted the middle of the stack at 5000 K, held it at 3200 K for 4.5 ps, cooled it to 1400 K in 9 ps and then to 100 K, and relaxed it. r²SCAN at 500 eV (PAW, Γ point, dipole correction) then relaxed it for up to 12 steps, towards 0.12 eV/Å. Atoms tagged 0 stayed where the potentials put them, and those tagged 2 moved as one body. The undoped stacks' and crystalline oxides' values were calculated beforehand in the DFT code, with the same PAW files. A threshold shift is the vacuum step of a blank, which is the same stack with a layer of HfO₂, less this stack's. The blank's layer has as many cations as this one. What HSE06 adds to the blank is taken from a blank with eight. No cell was tested for whether bonds still join the silica to the hafnia.", "check_against_measurements": "At this dose the method failed its check. With La, Al and Y, mean shifts from the blank were 0.37 V off, where predicting no shift gives 0.29, though the three came out in the measured order. From the stack with no layer, which wasn't the check's zero, they were 0.20 V off. The measured values were interpolated or scaled from other doses, and the other elements and quantities are unchecked at this one. No measured shift was compared for U.", "limits": "There is no silicon channel, gate metal or fixed charge, and the layer was put at the interface by hand. The potentials have no explicit long-range electrostatics. PET-MAD's energies favour large dipoles more than r²SCAN's do, so it probably exaggerates differences between layers. The slab's free faces can set its gap. The melt's height is fixed by an assumed volume for each oxide, which the added thickness mostly repeats.", "note": "This is one small glass. Its step scatters from glass to glass by 0.6 to 1.2 V, depending on the layer, so only the mean of many is a prediction. A state's shares are as the DFT code divides it among the atoms, and another division would give other shares.", "zero_of_the_shifts": "The blank only adds HfO₂ to HfO₂, which should shift nothing, yet its vacuum step lies 0.41 ± 0.05 V from that of the stack with no layer, for an unknown cause. So the zero of these shifts is unsure by about that much, and those from the blank were mostly more negative than the measured ones. This layer's mean shift is negative from the blank and positive from the stack with no layer, so the calculation doesn't show which way it moves a threshold.", "threshold_shift_of_all_cells_V": {"mean": -0.301, "standard_error": 0.068, "cells": 117, "mean_from_the_stack_with_no_layer": 0.096}, "r2SCAN": {"vacuum_step_hafnia_less_silica_eV": -1.446, "slab_gap_eV": 1.622, "highest_filled_state_shares": {"O": 0.88, "Si": 0.0, "Hf": 0.02, "U": 0.1}, "lowest_empty_state_shares": {"O": 0.09, "Si": 0.0, "Hf": 0.0, "U": 0.91}, "threshold_shift_V": 0.194, "largest_force_left_eV_per_angstrom": 0.111, "dopants": {"U": {"effective_coordination_number": 4.51, "oxygen_bond_angstrom": 2.007, "share_of_its_oxygens_on_Si": 0.11, "share_of_its_oxygens_on_Hf": 0.51}}, "Si_O_Si_bridges": 43, "oxygens_on_one_Si": 10, "O_O_bonds": 0}, "structure_from_the_learned_potentials": {"cell_angstrom": [10.5, 10.5, 33.0], "elements": "O O O O Si O O Si Si Si O O Si O O O O Si Si O O O O O Si Si O Si O O O O O Si Si Si O Si Si Si Si O O O O O O Si O O O O O O O O O O Si Si Si O O Si O O Si O O O Si O O O Hf O O Hf O O O Hf O O Hf O Hf Hf O O O O Hf Hf Hf O O O Hf Hf O O O O O O O Hf Hf Hf Hf O O Hf Hf O O O O Hf O O Hf Hf O Hf O Hf O O O Hf O O O O O O Hf O O O O O O O U U O U O O O O O U O U O O U O O O O U O O U O U O O O O U O O U O O O O O O O U O O O O O", "tags": "010010111110011101101110100110101000000001110010011010100001000001101110212112121222212221121112211222222211111112221111121121121212121222221211111111111111111111111111111111111111111111111111", "positions_angstrom": [[6.782, 2.084, 7.709], [0.531, 10.031, 12.711], [2.41, 1.189, 8.506], [6.141, 0.869, 5.469], [2.599, 4.481, 11.479], [6.708, 7.78, 6.737], [5.276, 7.696, 12.06], [0.193, 0.794, 11.734], [10.443, 5.6, 9.988], [6.644, 8.6, 12.141], [4.458, 2.395, 22.122], [4.824, 8.987, 5.59], [7.979, 6.825, 7.156], [1.524, 0.181, 19.507], [4.983, 6.076, 9.943], [10.393, 7.258, 10.272], [10.348, 5.186, 8.391], [2.518, 0.367, 9.911], [8.734, 7.203, 10.08], [9.706, 1.882, 8.111], [1.549, 1.152, 10.938], [8.045, 3.18, 13.52], [8.813, 5.553, 10.401], [5.014, 4.557, 7.906], [5.221, 0.779, 11.339], [10.426, 5.354, 6.775], [1.465, 5.712, 6.324], [9.126, 1.99, 13.877], [2.108, 9.349, 9.542], [2.702, 5.34, 8.601], [1.108, 4.856, 10.882], [10.083, 3.88, 6.219], [10.23, 2.016, 12.689], [9.359, 0.531, 8.946], [7.016, 2.098, 6.096], [4.957, 0.007, 6.197], [5.346, 5.989, 5.647], [6.513, 0.741, 8.566], [1.21, 9.049, 8.229], [5.143, 7.518, 6.257], [9.977, 2.309, 6.565], [7.72, 8.052, 11.009], [10.038, 8.687, 14.726], [2.618, 3.41, 12.677], [9.336, 6.486, 6.28], [7.905, 10.429, 8.584], [3.924, 0.179, 10.619], [2.366, 6.455, 7.474], [0.948, 1.643, 6.23], [6.177, 10.118, 11.909], [6.077, 1.322, 10.039], [7.331, 5.355, 7.345], [3.144, 5.598, 14.891], [8.602, 1.874, 5.756], [3.613, 3.836, 10.332], [1.222, 7.476, 8.02], [6.362, 3.542, 5.696], [3.753, 7.246, 7.12], [2.174, 0.802, 6.91], [4.99, 6.186, 11.565], [5.979, 4.816, 6.626], [10.334, 9.829, 8.505], [5.356, 10.391, 7.795], [4.13, 4.898, 9.222], [1.809, 9.721, 6.882], [3.444, 5.806, 12.003], [3.855, 2.772, 13.562], [3.577, 0.885, 6.09], [9.543, 0.656, 10.566], [6.168, 5.239, 12.138], [0.958, 9.302, 14.123], [8.545, 7.534, 8.475], [7.721, 5.562, 25.704], [4.566, 6.109, 16.961], [2.469, 6.681, 26.001], [0.479, 6.162, 21.956], [7.255, 8.51, 13.613], [9.471, 1.429, 26.002], [8.459, 4.693, 20.285], [7.719, 8.088, 25.512], [3.934, 0.266, 21.063], [4.219, 4.097, 27.101], [4.211, 2.841, 25.518], [5.969, 8.054, 27.464], [2.469, 1.432, 26.002], [1.975, 8.065, 13.927], [5.971, 6.68, 25.996], [4.218, 9.346, 27.099], [2.472, 5.247, 27.531], [9.466, 3.859, 23.214], [2.263, 4.168, 23.154], [0.716, 8.087, 25.515], [7.494, 8.056, 23.42], [9.484, 0.199, 21.67], [1.055, 2.204, 19.688], [5.972, 5.245, 27.525], [0.717, 2.838, 25.52], [2.613, 7.5, 21.558], [4.644, 2.083, 20.093], [5.97, 1.43, 26.001], [9.47, 2.802, 27.473], [2.467, 8.054, 27.47], [5.969, 10.494, 27.527], [2.47, 10.496, 27.529], [4.219, 0.315, 25.709], [7.719, 2.838, 25.517], [6.334, 4.144, 23.154], [8.189, 9.422, 15.06], [4.297, 0.431, 23.093], [0.733, 7.663, 23.213], [4.211, 7.694, 23.088], [5.949, 0.578, 19.285], [3.85, 5.781, 19.77], [0.719, 9.343, 27.1], [7.72, 9.342, 27.098], [9.47, 10.492, 27.529], [2.678, 4.078, 17.185], [8.186, 9.656, 22.622], [5.26, 8.698, 17.726], [4.196, 3.683, 23.534], [5.903, 6.816, 23.929], [7.72, 0.313, 25.711], [2.342, 5.469, 21.41], [0.753, 2.816, 23.162], [9.469, 8.051, 27.467], [2.335, 9.477, 20.961], [10.202, 6.202, 17.323], [7.721, 4.096, 27.097], [8.244, 7.795, 16.397], [9.468, 5.245, 27.527], [4.228, 5.406, 22.383], [0.72, 4.094, 27.104], [2.635, 1.653, 23.885], [5.968, 2.805, 27.469], [7.179, 8.71, 19.325], [0.72, 0.311, 25.709], [0.722, 5.56, 25.711], [2.468, 2.805, 27.474], [9.471, 6.679, 25.998], [4.211, 8.09, 25.515], [0.472, 9.235, 21.95], [4.218, 5.564, 25.71], [8.092, 1.834, 21.576], [9.284, 10.479, 19.748], [7.655, 6.672, 21.908], [2.88, 2.787, 19.752], [8.769, 8.842, 18.475], [0.944, 3.067, 16.31], [2.526, 7.999, 16.659], [4.446, 4.012, 16.492], [5.84, 0.732, 15.641], [0.643, 1.467, 21.651], [1.363, 5.88, 19.499], [2.94, 8.616, 19.198], [3.631, 0.272, 17.396], [4.628, 7.291, 18.838], [2.461, 6.844, 23.955], [7.019, 4.831, 14.052], [9.391, 7.238, 23.906], [8.412, 0.575, 14.008], [3.776, 7.294, 14.955], [6.233, 3.862, 16.204], [5.01, 3.792, 14.061], [0.823, 3.83, 21.057], [5.539, 9.302, 23.284], [6.286, 5.529, 21.153], [8.327, 4.86, 15.715], [5.244, 7.461, 21.183], [10.117, 5.364, 19.83], [0.088, 3.529, 18.452], [9.678, 6.397, 15.565], [6.368, 6.172, 19.178], [4.964, 2.504, 18.022], [9.54, 7.397, 19.713], [4.58, 8.873, 14.927], [7.811, 2.699, 23.299], [5.772, 3.802, 20.413], [8.964, 6.258, 13.825], [2.007, 9.782, 17.407], [1.495, 10.28, 15.314], [6.01, 1.531, 23.922], [1.262, 1.562, 17.43], [6.004, 6.274, 14.655], [9.848, 2.245, 15.312], [0.073, 9.092, 17.581], [9.524, 1.425, 23.825], [5.868, 0.532, 17.418], [4.673, 1.722, 12.564], [7.922, 10.297, 16.97], [0.668, 4.584, 15.264], [3.15, 2.505, 15.036], [2.95, 9.425, 23.05]]}, "structure_after_r2SCAN": {"cell_angstrom": [10.5, 10.5, 33.0], "elements": "O O O O Si O O Si Si Si O O Si O O O O Si Si O O O O O Si Si O Si O O O O O Si Si Si O Si Si Si Si O O O O O O Si O O O O O O O O O O Si Si Si O O Si O O Si O O O Si O O O Hf O O Hf O O O Hf O O Hf O Hf Hf O O O O Hf Hf Hf O O O Hf Hf O O O O O O O Hf Hf Hf Hf O O Hf Hf O O O O Hf O O Hf Hf O Hf O Hf O O O Hf O O O O O O Hf O O O O O O O U U O U O O O O O U O U O O U O O O O U O O U O U O O O O U O O U O O O O O O O U O O O O O", "tags": "010010111110011101101110100110101000000001110010011010100001000001101110212112121222212221121112211222222211111112221111121121121212121222221211111111111111111111111111111111111111111111111111", "positions_angstrom": [[6.782, 2.084, 7.709], [0.502, 9.945, 12.513], [2.41, 1.189, 8.506], [6.141, 0.869, 5.469], [2.574, 4.452, 11.448], [6.708, 7.78, 6.737], [5.223, 7.641, 12.014], [0.199, 0.8, 11.681], [10.42, 5.581, 9.982], [6.597, 8.536, 12.083], [4.697, 2.174, 21.8], [4.824, 8.987, 5.59], [7.979, 6.825, 7.156], [1.676, -0.059, 19.174], [4.97, 6.089, 9.913], [10.37, 7.23, 10.291], [10.348, 5.186, 8.391], [2.516, 0.358, 9.898], [8.719, 7.167, 10.066], [9.706, 1.882, 8.111], [1.565, 1.177, 10.916], [8.007, 3.1, 13.449], [8.788, 5.519, 10.368], [5.014, 4.557, 7.906], [5.218, 0.731, 11.297], [10.426, 5.354, 6.775], [1.465, 5.712, 6.324], [9.092, 1.916, 13.798], [2.09, 9.341, 9.553], [2.702, 5.34, 8.601], [1.087, 4.827, 10.868], [10.083, 3.88, 6.219], [10.294, 1.993, 12.706], [9.359, 0.531, 8.946], [7.016, 2.098, 6.096], [4.957, 0.007, 6.197], [5.346, 5.989, 5.647], [6.513, 0.741, 8.566], [1.21, 9.049, 8.229], [5.143, 7.518, 6.257], [9.977, 2.309, 6.565], [7.671, 8.001, 10.963], [9.888, 8.656, 14.503], [2.596, 3.367, 12.624], [9.336, 6.486, 6.28], [7.905, 10.429, 8.584], [3.928, 0.132, 10.577], [2.366, 6.455, 7.474], [0.948, 1.643, 6.23], [6.155, 10.056, 11.86], [6.08, 1.318, 10.037], [7.331, 5.355, 7.345], [3.048, 5.417, 14.739], [8.602, 1.874, 5.756], [3.622, 3.83, 10.324], [1.222, 7.476, 8.02], [6.362, 3.542, 5.696], [3.753, 7.246, 7.12], [2.174, 0.802, 6.91], [4.976, 6.133, 11.521], [5.979, 4.816, 6.626], [10.334, 9.829, 8.505], [5.356, 10.391, 7.795], [4.13, 4.898, 9.222], [1.809, 9.721, 6.882], [3.429, 5.776, 11.995], [3.811, 2.682, 13.485], [3.577, 0.885, 6.09], [9.524, 0.71, 10.553], [6.122, 5.145, 12.082], [0.824, 9.158, 13.899], [8.545, 7.534, 8.475], [7.953, 5.309, 25.329], [4.523, 6.05, 16.754], [2.701, 6.428, 25.626], [0.706, 5.903, 21.603], [7.177, 8.376, 13.55], [9.703, 1.177, 25.627], [8.566, 4.414, 20.017], [7.951, 7.836, 25.137], [4.038, 0.087, 20.742], [4.451, 3.845, 26.726], [4.443, 2.588, 25.143], [6.202, 7.801, 27.089], [2.701, 1.18, 25.627], [1.688, 7.796, 13.713], [6.204, 6.427, 25.621], [4.451, 9.094, 26.724], [2.704, 4.994, 27.156], [9.664, 3.604, 22.929], [2.511, 3.896, 22.709], [0.948, 7.835, 25.14], [7.739, 7.788, 23.058], [9.722, -0.057, 21.427], [1.178, 1.977, 19.371], [6.205, 4.993, 27.149], [0.95, 2.586, 25.145], [2.818, 7.26, 21.193], [4.757, 1.906, 19.772], [6.203, 1.177, 25.626], [9.702, 2.55, 27.097], [2.699, 7.802, 27.095], [6.202, 10.241, 27.152], [2.703, 10.243, 27.153], [4.451, 0.062, 25.334], [7.951, 2.585, 25.142], [6.564, 3.938, 22.742], [8.042, 9.422, 14.927], [4.49, 0.191, 22.748], [0.977, 7.401, 22.864], [4.427, 7.456, 22.732], [5.961, 0.379, 18.995], [4.046, 5.538, 19.412], [0.952, 9.09, 26.724], [7.952, 9.09, 26.722], [9.703, 10.24, 27.154], [2.622, 3.978, 17.003], [8.379, 9.445, 22.35], [5.502, 8.561, 17.306], [4.456, 3.496, 23.176], [6.129, 6.582, 23.551], [7.953, 0.06, 25.335], [2.572, 5.217, 20.987], [1.003, 2.558, 22.823], [9.701, 7.798, 27.092], [2.515, 9.246, 20.633], [10.328, 6.118, 17.041], [7.954, 3.843, 26.722], [8.289, 7.717, 16.219], [9.701, 4.992, 27.151], [4.456, 5.19, 21.998], [0.953, 3.842, 26.729], [2.811, 1.392, 23.52], [6.201, 2.553, 27.094], [7.26, 8.558, 19.198], [0.953, 0.059, 25.334], [0.954, 5.307, 25.336], [2.701, 2.552, 27.099], [9.704, 6.426, 25.622], [4.443, 7.837, 25.14], [0.666, 8.967, 21.608], [4.451, 5.311, 25.334], [8.325, 1.613, 21.231], [9.456, 10.24, 19.502], [7.872, 6.407, 21.547], [2.98, 2.642, 19.523], [8.822, 8.654, 18.271], [0.968, 2.895, 16.07], [2.447, 7.802, 16.344], [4.417, 3.96, 16.357], [6.086, 0.084, 15.283], [0.899, 1.199, 21.321], [1.504, 5.628, 19.162], [3.168, 8.44, 18.839], [3.718, 0.013, 16.919], [4.868, 7.151, 18.572], [2.698, 6.568, 23.582], [7.008, 4.777, 13.984], [9.623, 6.982, 23.527], [8.418, 0.482, 13.776], [3.61, 7.135, 14.588], [6.23, 3.921, 16.144], [4.981, 3.661, 14.052], [0.873, 3.58, 20.722], [5.728, 9.076, 22.891], [6.498, 5.282, 20.788], [8.325, 4.899, 15.604], [5.457, 7.234, 20.803], [10.245, 5.149, 19.569], [0.156, 3.327, 18.137], [9.738, 6.364, 15.317], [6.546, 6.01, 18.788], [4.963, 2.25, 17.642], [9.598, 7.123, 19.46], [4.232, 8.779, 14.448], [8.037, 2.45, 22.944], [5.935, 3.576, 19.999], [8.926, 6.155, 13.621], [2.03, 9.589, 17.109], [1.467, 10.112, 15.06], [6.255, 1.31, 23.541], [1.398, 1.388, 17.194], [5.916, 6.189, 14.524], [9.72, 2.102, 15.289], [0.118, 8.928, 17.331], [9.766, 1.154, 23.434], [5.879, 0.235, 17.114], [4.65, 1.654, 12.519], [7.992, 10.23, 16.915], [0.578, 4.374, 15.012], [3.066, 2.368, 14.926], [3.137, 9.179, 22.708]]}, "run_times": ["melt and quench of 2 cells with the learned potential PET-MAD, 64 runs (192 atoms): 3,184 to 7,906 s each on 4 vCPUs (AMD EPYC, Intel Xeon).", "r²SCAN relaxation, 128 runs (192 atoms): 1,016 to 10,690 s each on 16 vCPUs (AMD EPYC, Intel Xeon).", "HSE06 single point, 4 runs (192 atoms): 844 to 1,442 s each on 16 vCPUs (AMD EPYC)."]}